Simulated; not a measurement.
{"formula": "YMnAl4", "space_group": "Pmma", "property": "orbital make-up of the electronic states", "method": {"name": "r²SCAN, with Löwdin's projections of the states", "program": "our DFT code", "known_error": "In our tests on 61 crystals, our DFT code and VASP agreed within 0.05 eV on a centre and 1 point on a share nine times in ten, but another choice of orbitals often changes a share by 10 to 60% of itself, and typically moves a centre by 0.1 eV, or by 0.3 for an early metal's d and 0.7 for a metal's p."}, "notes": ["Our DFT code projects the states on free atoms' orbitals, made orthogonal by Löwdin's method, and our own script averages over energy, so counts and shares are approximate.", "A shell's centre is the mean energy of the middle 80% of its filled states, over all its element's atoms, and its marks are the means around their 10% and 90% points. Its count includes its share of the bonds, so a formally empty shell has one too.", "Energies are from the Fermi level, and states are counted down to −12 eV, or −17 for Y 4d and Al 3p. A shell may have gaps between its marks, so its centre is a mean and needn't be a level. Weight in a distant band can pull a mark far out, and the centre too.", "Densities of states are of both spins, and are converged to about 5%, except beside narrow peaks and in dips. Those at the Fermi level are averaged over about 0.1 eV, so beside a steep edge they take in its tail.", "The rest of the states lies in shells that aren't named, such as most elements' outer s, or in no orbital, as between the atoms. Most metals' empty p shells aren't projected on, so their neighbours' counts and shares take in part of that weight.", "The d shell of Y is wide enough to take in part of the neighbours' states, so its weight in the filled states and at the Fermi level can be too high.", "The remaining notes are on the crystal's structure and ground state.", "r²SCAN can give a metal moments that are too large, or that the real one lacks, and can choose the wrong order."], "structure": {"cell": {"a": 7.719, "b": 4.016, "c": 6.835}, "sites": [["Y", "2e", 0.25, 0, 0.3754], ["Mn", "2e", 0.25, 0, 0.8022], ["Al", "2a", 0, 0, 0], ["Al", "2f", 0.25, 0.5, 0.0399], ["Al", "4j", 0.0663, 0.5, 0.6914]], "relaxed_in": "r²SCAN", "starting_structure": "a calculated one from the Alexandria database"}, "values": {"filled_shells": {"Y 4d": {"electrons_per_atom": 2.2, "centre_eV": -2.37, "lower_mark_eV": -5.7, "upper_mark_eV": -0.6}, "Mn 3d": {"electrons_per_atom": 6.0, "centre_eV": -2.1, "lower_mark_eV": -3.8, "upper_mark_eV": -0.6}, "Al 3p": {"electrons_per_atom": 2.2, "centre_eV": -3.45, "lower_mark_eV": -7.5, "upper_mark_eV": -0.9}}, "states_at_the_fermi_level_per_eV_per_atom": 0.32, "mean_states_per_eV_per_atom_in_ranges_from_the_fermi_level": {"−1.5 to 0 eV": 0.53, "−0.3 to 0 eV": 0.37, "0 to 0.3 eV": 0.33, "0 to 1.5 eV": 0.51}, "shares_at_the_fermi_level_percent": {"Mn 3d": 41, "Al 3p": 30, "Y 4d": 17, "the rest": 12}, "states_at_the_fermi_level_per_eV_per_atom_of_its_element": {"Y 4d": 0.32, "Mn 3d": 0.78, "Al 3p": 0.15}}, "ground_state": {"method": "r²SCAN", "program": "our DFT code", "energy_above_hull_meV_per_atom": 69, "magnetic_order": "ferromagnetic"}, "notes_on_the_results": {"notes": ["Within 1.5 eV of the Fermi level the density of states, per eV and atom and averaged over about 0.1 eV, is highest (0.75) at −1.40 eV. Within 1.5 eV of the Fermi level it is lowest (0.31) at +0.10 eV."]}, "run_times": {"this_property": ["Our DFT code, r²SCAN single point with density of states (12 atoms, 225 k-points, 1,440-point k-mesh for the density of states, spin-polarised): 42 s on 16 vCPUs (AMD EPYC)."]}}